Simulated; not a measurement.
{"reaction": "ZnEt2(PMe3) → ZnEt2 + PMe3", "what": "Loss of PMe3 from diethyl(trimethylphosphine)zinc as a neutral molecule, in the gas", "ligands": {"Et": "ethyl", "PMe3": "trimethylphosphine"}, "about": "Each species is calculated as one uncharged molecule in vacuum, in its lowest form found, whatever its form in a real solid, liquid or vapour. Molecules are chosen to fill series, and some have never been made.", "series": ["Loss of L from ZnEt2L as a neutral molecule, in the gas", "Loss of PMe3 from Zn(PMe3)Z2 as a neutral molecule, in the gas"], "method": {"program": "The DFT code, in Gaussian basis sets, with all electrons and scalar relativity (X2C).", "structures": "Shapes, conformers and spins were searched with the learned potential OrbMol-v2. The lowest few of each spin were then relaxed in PBE0-D3(BJ), which also gave the harmonic vibrations. That used x2c-TZVPPall on C and H, and the energies' basis on other atoms.", "energies": "Single points on those structures, each with a search for lower electronic states, in x2c-TZVPPall (quadruple zeta from K on) with added diffuse functions, and with no counterpoise correction. Open shells are unrestricted, and so is a singlet where that lowers it. Each species has the spin that is lowest in ωB97M-V, which is the main method. ωB97M(2) is a double hybrid.", "CCSD(T)": "On restricted Hartree–Fock orbitals, in x2c-TZVPPall, plus MP2's change on going to x2c-QZVPPall with added diffuse functions. Hf to Hg instead have cc-pwCVTZ-PP and cc-pwCVQZ-PP, with core potentials. The valence is correlated, with any shells just under it, and the rest is frozen. It isn't extrapolated to a complete basis.", "thermal_terms": "An ideal gas at 1 bar, of rigid rotors with PBE0-D3(BJ)'s unscaled harmonic vibrations. The entropy of modes under about 100 cm⁻¹ is damped by Grimme's formula. Only one conformer counts, so entropies and free energies of floppy molecules are rough. All the methods share these terms, and the spin–orbit shift.", "charges_and_bond_orders": "Intrinsic charges and spin populations come from the DFT code's own form of intrinsic atomic orbitals, and bond orders are Wiberg–Mayer indices in similar orbitals.", "spin_orbit_coupling": "Only degenerate radicals' first-order lowering is counted, from their PBE0 orbitals, or for a free atom from the DFT code's built-in PBE atom."}, "check_against_measurements": "This reaction counts as unchecked, as the check had too few cases like it. On 25 measured binding enthalpies of neutral ligands (mostly CO on transition metals, and amines and ethers on group 13), ωB97M-V is off by a mean of 13 kJ/mol (12%), and misses the marks that were set beforehand.", "check_of_the_search": "Of 139 random reactions that were searched again, with 2.5 times the effort and other random starts, 0 of 263 species and 2 of 32 saddles came out over 4 kJ/mol lower. The largest fall in a barrier was 41 kJ/mol (13%). The reaction enthalpies moved by a mean of 0.1 kJ/mol (0.04%). That leaves out 1 whose repeat hadn't ended.", "products_less_reactants": {"enthalpy_at_298_K_kJ_per_mol": {"ωB97M-V": 32.6, "PBE0-D3(BJ)": 38.3, "r²SCAN-D4": 36.5, "ωB97M(2)": 32.4, "CCSD(T)": 34.0}, "agreement": "The 5 values agree on its sign. They span 6 kJ/mol, or 18% of ωB97M-V's.", "its_parts_kJ_per_mol": {"ωB97M-V electronic energy": 37.3, "spin–orbit shift": 0.0, "PBE0-D3(BJ) zero-point energy": -2.5, "heating to 298 K": -2.2}, "PBE0-D3(BJ)_entropy_at_298_K_J_per_mol_K": 154, "ωB97M-V_Gibbs_energy_at_1_bar_kJ_per_mol": {"298 K": -13, "500 K": -48, "700 K": -82}, "D3(BJ)_dispersion's_part_of_PBE0's_value_kJ_per_mol": 21.8}, "the_broken_bond_in_PBE0-D3(BJ)": {"ligand": "PMe3", "distances_Å": {"Zn–P": 2.696}, "bond_order": 0.12, "relaxed_force_constant_N_per_m": 17, "ligand's_intrinsic_charge_e": 0.05, "ligand's_Bader_charge_e": 0.12, "electronic_energy_to_part_the_unrelaxed_fragments_kJ_per_mol": 61, "their_relaxation_afterwards_kJ_per_mol": {"the rest": -16, "the ligand": -2}}, "ceilings_on_the_rate": {"method": "A rough ceiling, as no path was searched: the equilibrium constant, times the rate at which the two products would rejoin if every collision of hard spheres 5 Å across did so, and at most kT/h. A barrier to rejoining, a change of spin or the need to line up makes the real rate lower, perhaps by powers of ten. It's the forward rate alone, in the high-pressure limit, so a small molecule at a reactor's pressure can be far slower, and a surface far faster. The rates aren't checked against measurements, and an error of 10 kJ/mol changes one 8-fold at 300 °C. The methods share their entropies, whose error can be tenfold too, and isn't in the spread.", "200 °C": "In every method it's at the cap that kT/h sets, 10^13.0 per s, so the energies don't limit it.", "300 °C": "In every method it's at the cap that kT/h sets, 10^13.1 per s, so the energies don't limit it.", "400 °C": "In every method it's at the cap that kT/h sets, 10^13.1 per s, so the energies don't limit it."}, "species": [{"species": "ZnEt2(PMe3)", "name": "diethyl(trimethylphosphine)zinc", "formula": "C7H19PZn", "spin": "singlet", "starts_relaxed": {"by the learned potential": 48, "by DFT, until clearly higher": 4}, "in_PBE0-D3(BJ)": {"bonds_to_the_centre": [{"ligand": "Et", "count": 2, "distances_Å": {"Zn–C": 1.973}, "bond_order": 0.5, "relaxed_force_constant_N_per_m": 187, "ligand's_intrinsic_charge_e": -0.62}, {"ligand": "PMe3", "count": 1, "distances_Å": {"Zn–P": 2.696}, "bond_order": 0.12, "relaxed_force_constant_N_per_m": 17, "ligand's_intrinsic_charge_e": 0.05}], "angles_degrees": {"C–Zn–C": [156], "C–Zn–P": [98, 106]}, "centre's_charge_e": {"intrinsic": 1.19, "Bader": 0.79}, "dipole_moment_D": 3.88, "highest_filled_level_eV": -5.85, "orbital_gap_eV": 5.48, "zero_point_energy_kJ_per_mol": 635.8, "entropy_at_298_K_J_per_mol_K": 538, "strongest_harmonic_infrared_bands_[cm⁻¹,km/mol]": [[959, 66], [3009, 141], [3046, 54], [3064, 144], [3088, 109]], "atoms_Å": "Zn 0.000 0.000 0.000; C -1.305 -1.700 2.032; C -0.592 -0.361 1.848; H -1.602 -1.885 3.071; H -2.214 -1.761 1.428; H -0.680 -2.548 1.732; H -1.255 0.447 2.173; H 0.276 -0.312 2.516; C 0.968 0.374 -2.801; C -0.050 0.853 -1.772; H 0.862 0.873 -3.771; H 0.879 -0.701 -2.989; H 1.993 0.551 -2.465; H -1.064 0.720 -2.169; H 0.053 1.935 -1.628; C 3.470 -1.785 -1.076; P 1.901 -1.906 -0.145; C 2.499 -2.397 1.510; C 1.223 -3.480 -0.782; H 3.253 -1.632 -2.133; H 4.038 -0.924 -0.722; H 4.077 -2.685 -0.958; H 1.647 -2.605 2.157; H 3.143 -3.278 1.463; H 3.058 -1.570 1.951; H 1.952 -4.291 -0.712; H 0.333 -3.750 -0.213; H 0.931 -3.352 -1.825"}}, {"species": "ZnEt2", "name": "diethylzinc (DEZ)", "formula": "C4H10Zn", "spin": "singlet", "starts_relaxed": {"by the learned potential": 32, "by DFT, until clearly higher": 2}, "in_PBE0-D3(BJ)": {"bonds_to_the_centre": [{"ligand": "Et", "count": 2, "distances_Å": {"Zn–C": 1.941}, "bond_order": 0.54, "relaxed_force_constant_N_per_m": 216, "ligand's_intrinsic_charge_e": -0.57}], "angles_degrees": {"C–Zn–C": [179]}, "centre's_charge_e": {"intrinsic": 1.14, "Bader": 0.8}, "dipole_moment_D": 0.19, "highest_filled_level_eV": -6.54, "orbital_gap_eV": 6.18, "zero_point_energy_kJ_per_mol": 337.9, "entropy_at_298_K_J_per_mol_K": 377, "strongest_harmonic_infrared_bands_[cm⁻¹,km/mol]": [[576, 42], [637, 30], [3025, 164], [3084, 71], [3103, 85]], "atoms_Å": "Zn 0.000 0.000 0.000; C -0.057 -0.096 -2.931; C 0.087 0.854 -1.741; H -0.003 0.433 -3.888; H 0.727 -0.857 -2.943; H -1.013 -0.626 -2.916; H -0.689 1.626 -1.784; H 1.038 1.394 -1.808; C -1.222 -1.904 1.866; C -0.102 -0.873 1.731; H -1.123 -2.713 1.138; H -1.236 -2.369 2.857; H -2.208 -1.458 1.711; H -0.213 -0.099 2.498; H 0.866 -1.345 1.932"}}, {"species": "PMe3", "name": "trimethylphosphine", "formula": "C3H9P", "smiles": "CP(C)C", "spin": "singlet"}], "run_times": ["search over shapes, conformers and spins, with the learned potential OrbMol-v2, 3 runs (13 to 28 atoms): 17 to 187 s each on 4 vCPUs (AMD EPYC, Intel Xeon).", "PBE0-D3(BJ) relaxations and vibrations, in the DFT code (28 atoms): 351 s on 16 vCPUs (AMD EPYC).", "single points in four functionals, with PBE0's charges and bond orders, in the DFT code (28 atoms): 160 s on 16 vCPUs (AMD EPYC).", "PBE0-D3(BJ) relaxations and vibrations, in the DFT code, 2 runs (13 to 15 atoms): 23 to 100 s each on 4 vCPUs (AMD EPYC).", "single points in four functionals, with PBE0's charges and bond orders, in the DFT code, 2 runs (13 to 15 atoms): 56 to 84 s each on 4 vCPUs (AMD EPYC).", "CCSD(T) in a triple-zeta basis, and MP2 in a quadruple-zeta one, in the DFT code (28 atoms): 41 s on one H200.", "CCSD(T) in a triple-zeta basis, and MP2 in a quadruple-zeta one, in the DFT code, 2 runs (13 to 15 atoms): 18 to 62 s each on 16 vCPUs (AMD EPYC).", "PBE0-D3(BJ) single points of the two unrelaxed fragments, in the DFT code (15 atoms): 10 s on 8 vCPUs (AMD EPYC)."]}